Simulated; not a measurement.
{"formula": "K2Li2PaS4", "space_group": "C2/m", "property": "effective masses", "method": {"name": "r²SCAN without spin–orbit coupling or phonons, as the bare bands' conductivity masses, averaged over each edge's carriers at 300 K", "program": "The DFT code and BoltzTraP2 26.3.1"}, "notes": ["A carrier's mass is the harmonic mean over directions.", "The distance to the next band is the least at one k-point, among the states within 0.1 eV of the edge.", "The masses are averaged over magnetic domains.", "The moments are held in their order, which a real crystal may have lost at 300 K. Another order, even of nearly the same energy, can halve or double a heavy mass.", "Values are capped at 50 mₑ. A heavier mass is only rough, and the interpolation's noise can make it far too light.", "In reality an actinide's 5f bands are much changed by spin–orbit coupling and by correlation, which are left out, so the figures for any edge that is made of them are only a rough guide.", "The remaining notes are on the crystal's structure and ground state.", "Few compounds of Pa have been made, so a missing competing phase is likelier than usual.", "A partly filled 5f shell has several states in r²SCAN, and a calculation can end in one that is up to 0.1 eV per atom above the lowest, with another gap and another ranking of the magnetic orders.", "r²SCAN puts the filled 5f levels of protactinium too high and the empty ones too low, so the real gap may be much wider than r²SCAN's.", "With spin–orbit coupling a gap in r²SCAN is usually too narrow, so it needn't be nearer the real one than the gap without.", "r²SCAN can choose the wrong magnetic order, or give one to a crystal that really has none."], "caution": "Some of these results are doubtful; see the notes after them.", "structure": {"cell": {"a": 14.845, "b": 4.113, "c": 7.49, "beta": 110.55}, "sites": [["K", "4i", 0.1391, 0, 0.5638], ["Li", "4i", 0.3168, 0, 0.0108], ["Pa", "2a", 0, 0, 0], ["S", "4i", 0.1965, 0, 0.1688], ["S", "4i", 0.4824, 0, 0.2332]], "relaxed_in": "r²SCAN", "starting_structure": "a calculated one from the Alexandria database"}, "values": {"electron_mass_mₑ": 6.6, "electron_masses_by_direction_mₑ": {"along b": 2.5, "at 3° from c": 23, "at 3° from the normal to the bc plane": "over 50"}, "electron_density_of_states_mass_mₑ": 9.9, "effective_density_of_conduction_states_at_300_K_per_cm3": 7.8e+20, "distance_to_the_next_conduction_band_of_its_spin_eV": 0.15, "hole_mass_mₑ": "over 50", "hole_masses_by_direction_mₑ": {"along b": "over 50", "at 3° from the normal to the bc plane": "over 50", "at 3° from c": "over 50"}, "hole_density_of_states_mass_mₑ": 27, "effective_density_of_valence_states_at_300_K_per_cm3": 3.5e+21, "distance_to_the_next_valence_band_of_its_spin_eV": 2.14}, "ground_state": {"method": "r²SCAN", "program": "dft", "energy_above_hull_meV_per_atom": 9, "magnetic_order": "antiferromagnetic"}, "notes_on_the_results": {"notes": ["Electrons: 2.50 mₑ along b, 23.2 at 3° from c and 130 at 3° from the normal to the bc plane, with a harmonic mean of 6.64. Their density-of-states mass, with all bands and valleys, is 9.90 mₑ. At the edge's own wavevector, the next band of its spin lies 0.37 eV higher. Among the states within 0.1 eV of the edge, that vertical distance falls to about 0.15 eV.", "Holes: 320 mₑ along b, 850 at 3° from the normal to the bc plane and 2700 at 3° from c, with a harmonic mean of 640. Their density-of-states mass, with all bands and valleys, is 27.0 mₑ. At the edge's own wavevector, the next band of its spin lies 2.33 eV lower. Among the states within 0.1 eV of the edge, that vertical distance falls to about 2.14 eV.", "The gap of these bands, 0.83 eV, is well under HSE06's, 2.21, so their edges may be other states than the real ones, or have other shapes.", "The magnetic cell is twice as large as the crystal's primitive cell. That folds the bands, so the next band can be the same one, brought from another wavevector.", "The remaining notes are on the crystal's structure and ground state.", "The ground state's moments on protactinium are the spins alone, without the orbital moments that spin–orbit coupling brings. The real moments on protactinium, and their order, may be quite different, or they may vanish."], "on_the_method": {"known_error": "We have no test on magnets or on bands as narrow as its electrons' and holes', whose masses depend strongly on the functional, and whose real carriers often hop as small polarons."}}, "run_times": {"this_property": ["r²SCAN single point with band energies, 6 runs (18 atoms, 120 k-points, spin-polarised): from 26 s (bands at 76 k-points) to 73 s (bands at 320 k-points) on 16 vCPUs (Intel Xeon), summing to 5.3 min.", "BoltzTraP2, band interpolation and Boltzmann transport (18 atoms, 10 bands, 420 irreducible k-points): 10 s on 4 vCPUs (AMD EPYC).", "Together these used 85 vCPU-minutes."]}}